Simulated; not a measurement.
{"formula": "La5Bi", "space_group": "Cmmm", "property": "magnetic ground state among collinear orders", "method": {"name": "r²SCAN", "program": "dft", "known_error": "On metals with no moment on V to Ni or in an f shell in our tests, it told rightly whether a magnet has a net moment or is an antiferromagnet in 4 of 7, gave moments to 7 of 18 that have no magnetic order, and made weak magnets' moments several times too large. Its competing phases and elements may have used any of our builds. Put on one zero, their energies agreed within 0.13 meV per atom in nine of ten, but about one magnetic run in fifty ended in another state."}, "notes": ["The moments are spins alone, and a site's is that within a sphere whose radius is about 0.4 of its atom's shortest bond.", "A label such as La1 counts that element's sites, in the structure's order.", "The values with spin–orbit coupling rest on a further run, with no atom moved and the spins started along c. All the others leave it out.", "The polarisation is averaged over about 0.1 eV."], "caution": "Some of these results are doubtful; see the notes after them.", "values": {"magnetic_order": "ferromagnetic", "kind_of_order_is_decided_in_this_method": true, "net_moment_μB_per_formula_unit": 0.08, "magnetisation_T": 0.005, "site_moments_μB": {"La1": -0.29, "La2": 0.03, "La3": 0.07, "Bi": 0.04}, "spin_polarisation_at_fermi_level_percent": 5, "with_spin_orbit": {"sizes_of_spin_moments_μB": {"La": {"from": 0.1, "to": 0.27}}, "net_spin_moment_μB_per_formula_unit": 0.62}, "without_it_on_the_same_k_points": {"sizes_of_spin_moments_μB": {"La": {"from": 0.1, "to": 0.26}}, "net_spin_moment_μB_per_formula_unit": 0.66}, "list_of_orders": [{"order": "parallel spins", "energy_meV_per_magnetic_atom": 0}, {"order": "no moments", "energy_meV_per_magnetic_atom": 16.7}]}, "structure": {"cell": {"a": 5.028, "b": 16.463, "c": 5.035}, "sites": [["La", "2a", 0, 0, 0], ["La", "4i", 0, 0.3421, 0], ["La", "4j", 0, 0.1636, 0.5], ["Bi", "2c", 0.5, 0, 0.5]], "relaxed_in": "r²SCAN", "starting_structure": "a calculated one from the Alexandria database"}, "ground_state": {"method": "r²SCAN", "program": "dft", "energy_above_hull_meV_per_atom": 99}, "notes_on_the_results": {"notes": ["By their coarse meshes of k-points, the list's energies can be several meV off.", "The opposed moments on La are too small to count in the order's name, and over 0.5 μB they would make it ferrimagnetic. DFT often gives a metal weak moments that the real one lacks, so this one's may not be real.", "This is the lowest state found from nine collinear starts. The list's distances and energies, per magnetic atom, are from rougher runs with fewer k-points, on the structure relaxed from parallel spins. With the two compared states relaxed and with the full k-points, the best other state lies 7.5 meV per magnetic atom higher. The atoms that count as magnetic here are 1/5 of the La.", "Its states at the Fermi level have no value with spin–orbit coupling, since the ground state and the further runs with it and without it don't all have the same net moment, which may or may not be the coupling's doing."]}}